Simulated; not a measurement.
{"formula": "Fe4Co8Ga3Ge", "space_group": "R-3m", "property": "electric field gradients and quadrupole couplings", "method": {"name": "r²SCAN", "program": "dft", "known_error": "In our tests on 74 crystals, none a known magnet or with a U, 83 quadrupole couplings lay typically 10% from the measured ones, but small ones can be far off, and in four salts with nearly degenerate d orbitals Fe's Mössbauer splittings were mostly 1.6 to 3 times too large."}, "notes": ["The gradients are those of the magnetic state, whose order, uneven filling of the orbitals or slight distortion can give a site a gradient or an asymmetry that the structure's symmetry forbids. An NQR line leaves out the hyperfine field of that order, which would split it.", "The remaining notes are on the crystal's structure and ground state.", "r²SCAN can give a metal moments that are too large, or that the real one lacks, and can choose the wrong order."], "caution": "Some of these results are doubtful; see the notes after them.", "structure": {"cell": {"a": 4.014, "c": 39.336}, "sites": [["Fe", "6c", 0, 0, 0.1243], ["Fe", "6c", 0, 0, 0.3749], ["Co", "6c", 0, 0, 0.0626], ["Co", "6c", 0, 0, 0.187], ["Co", "6c", 0, 0, 0.3126], ["Co", "6c", 0, 0, 0.4382], ["Ga", "3a", 0, 0, 0], ["Ga", "6c", 0, 0, 0.2501], ["Ge", "3b", 0, 0, 0.5]], "relaxed_in": "r²SCAN", "starting_structure": "a calculated one, made by putting other elements into a structure from the Materials Project or the Crystallography Open Database and relaxing it with the learned potential PET-OMat"}, "values": {"sites": null}, "ground_state": {"method": "r²SCAN", "program": "dft", "energy_above_hull_meV_per_atom": 0, "magnetic_order": "ferromagnetic"}, "notes_on_the_results": {"notes": ["The gradients are for atoms at rest. Vzz is the tensor's principal value of largest size, in 10²¹ V/m², and η its asymmetry. C_Q is the size of eQVzz/h, for ⁶⁹Ga, which has spin 3/2 and Q = +171 mb (Stone, IAEA, INDC(NDS)-0833, 2021). A site's number counts its element's sites in the structure's order. None is given as a value, since a gradient at Ga didn't settle.", "The gradient at Ga1 didn't settle, since its Vzz of about +0.12 changes by 0.04 on a coarser mesh of k-points.", "At Ga2, Vzz = +0.103 along c (towards a neighbouring Co) and η = 0, so ⁶⁹Ga has C_Q = 0.425 MHz and its NQR line at 0.212 MHz. A coarser mesh of k-points changes it by 37%.", "By Löwdin's projections, Ga2's p orbital along the axis of Vzz holds 0.98 electrons, and the two across it 0.98 each on average. These counts move charge from anions to cations, so they compare only between sites with like neighbours, and to about 0.03 electron. In our tests an imbalance of under 0.2 electron followed the gradient poorly.", "Vzz at other sites: Fe1 −0.25, Fe2 +0.28, Co1 +0.23, Co2 −0.71, Co3 +0.08, Co4 +0.31, Ge −0.59. Vzz at Co3 and Co4 is unsure, since it changes much with the k-points.", "At another element's site that isn't called unsure, a coarser mesh of k-points may change the gradient by up to a quarter, or by 0.04 × 10²¹ V/m² where it is small."]}, "run_times": {"this_property": ["r²SCAN single point with electric field gradients, 2 runs (16 atoms, spin-polarised): 35 s (432 k-points) and 66 s (1,024 k-points) on 16 vCPUs (AMD EPYC).", "r²SCAN single point (16 atoms, 1,352 k-points, spin-polarised): 1.8 min on 16 vCPUs (AMD EPYC).", "Together these used 56 vCPU-minutes."]}}